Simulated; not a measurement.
{"formula": "YbOsB4", "space_group": "Pbam", "property": "relaxed structure and formation energy", "method": {"name": "r²SCAN", "program": "dft", "known_error": "On alloys and other crystals with few anions or none in our tests, it missed measured formation enthalpies by 0.05 eV per atom and volumes by 1.5% on average."}, "notes": ["A learned potential took the relaxation's first steps, and DFT finished it. No distortion of lower symmetry was looked for, except any that an order of spins or orbitals brings, so the crystal may be unstable against one.", "The hull is built from a list of measured and predicted phases of these elements, in the same method. Most of those were relaxed by a learned potential and then loosely by DFT, which in a few left the potential's cell as it was.", "In our tests the cohesive energies of 22 transition metals missed by 0.4 eV per atom on average, and a compound carries its elements' errors in proportion.", "The states at the Fermi level are averaged over about 0.1 eV.", "A label such as B1 counts that element's sites, in the structure's order.", "The formation energy is relative to fcc Yb, hcp Os and α-rhombohedral B.", "Our list of phases has no other structure of this formula, so none was compared.", "r²SCAN binds trivalent Yb too weakly, by about 0.6 eV for each Yb atom beyond its usual error, and divalent YbCl₂ by 0.4, in our tests against measurement. It also puts Yb's filled 4f levels too high, which narrows the gap of a compound of divalent Yb or closes it."], "caution": "Some of these results are doubtful; see the notes after them.", "structure": {"cell": {"a": 5.938, "b": 11.479, "c": 3.51}, "sites": [["Yb", "4g", 0.1294, 0.1496, 0], ["Os", "4g", 0.1388, 0.4094, 0], ["B", "4h", 0.0251, 0.6923, 0.5], ["B", "4h", 0.1138, 0.5476, 0.5], ["B", "4h", 0.1352, 0.9699, 0.5], ["B", "4h", 0.2113, 0.8141, 0.5]], "relaxed_in": "r²SCAN", "before_relaxation": {"source": "a calculated one from the Materials Project", "space_group": "Pbam", "cell": {"a": 5.954, "b": 11.524, "c": 3.536}, "sites": [["Yb", "4g", 0.1292, 0.15, 0], ["Os", "4g", 0.1359, 0.4116, 0], ["B", "4h", 0.0248, 0.6919, 0.5], ["B", "4h", 0.1135, 0.5475, 0.5], ["B", "4h", 0.1359, 0.9694, 0.5], ["B", "4h", 0.2136, 0.815, 0.5]]}}, "values": {"formation_energy_eV_per_atom": -0.577, "energy_above_hull_meV_per_atom": 0, "cohesive_energy_eV_per_atom": 6.4, "band_gap_eV": 0.0, "states_at_fermi_level_per_eV_per_atom": 0.38, "unenhanced_sommerfeld_coefficient_mJ_per_K2_per_mol_of_atoms": 0.89, "density_g_per_cm3": 11.29, "volume_Å3_per_atom": 9.97, "magnetic_order": "antiferromagnetic", "kind_of_order_is_decided_in_this_method": false, "net_moment_μB_per_formula_unit": 0.0, "formation_energy_with_spin_orbit_eV_per_atom": -0.587, "band_gap_with_spin_orbit_eV": 0.0, "states_at_fermi_level_with_spin_orbit_per_eV_per_atom": 0.58, "dimensions_of_bonding": 3, "is_polar": false, "nearest_neighbours_Å": {"B–B": 1.74, "Os–B": 2.25, "Yb–B": 2.6}, "neighbours": {"Yb": "14 B at 2.60 to 2.75 Å, 4 Os at 2.98 to 3.10 Å and 2 Yb at 3.51 Å", "Os": "10 B at 2.25 to 2.37 Å, 1 Os at 2.65 Å and 4 Yb at 2.98 to 3.10 Å", "B1": "3 B (1 at 1.74, 1 at 1.78 and 1 at 1.86 Å), 2 Os at 2.32 Å and 4 Yb (2 at 2.69 and 2 at 2.74 Å)", "B2": "3 B at 1.74 Å, 4 Os (2 at 2.36 and 2 at 2.37 Å) and 2 Yb at 2.60 Å", "B3": "3 B (1 at 1.74, 1 at 1.75 and 1 at 1.85 Å), 2 Os at 2.32 Å and 4 Yb (2 at 2.71 and 2 at 2.73 Å)", "B4": "3 B (1 at 1.78, 1 at 1.85 and 1 at 1.86 Å), 2 Os at 2.25 Å and 4 Yb (2 at 2.71 and 2 at 2.75 Å)"}, "lowest_mixture_of_other_formulas": [{"formula": "Yb2OsB6", "space_group": "Pbam", "share_of_atoms": 0.7, "formation_energy_eV_per_atom": -0.629, "structure_is_from": "the Materials Project"}, {"formula": "Os2B3", "space_group": "P6_3/mmc", "share_of_atoms": 0.222, "formation_energy_eV_per_atom": -0.274, "structure_is_from": "the Materials Project"}, {"formula": "YbB6", "space_group": "Pm-3m", "share_of_atoms": 0.078, "formation_energy_eV_per_atom": -0.491, "structure_is_from": "the Materials Project"}], "energy_above_that_mixture_meV_per_atom": -38}, "notes_on_the_results": {"notes": ["The values with spin–orbit coupling rest on a further run, with no atom moved and the spins started along c. All the others leave it out. The coupling's change in the states at the Fermi level is so large that it may come from a sharp peak in the density of states, and is then unreliable.", "The relaxed crystal is itself among the listed phases, one from the Materials Project, and the Materials Project or the COD lists a sample in its space group.", "The magnetic order is undecided, since the lowest states are too close to rank with confidence. DFT often gives a metal weak moments that the real one lacks, so this one's may not be real."]}, "run_times": {"relaxation_and_ground_state": ["r²SCAN single point, 2 runs (24 atoms): 36 s (150 k-points, light settings) and 74 s (48 k-points, spin-polarised) on 4 vCPUs.", "r²SCAN single point, 18 runs (spin-polarised): from 40 s to 10 min (both of those: 24 atoms, 150 k-points, light settings) on 16 vCPUs, summing to 40 min.", "r²SCAN relaxation (24 atoms, 162 k-points, spin-polarised, 7 steps): 4.4 min on 16 vCPUs (Intel Xeon).", "r²SCAN single point with band energies (48 atoms, 180 k-points, bands at 110 k-points, spin-polarised): 6.8 min on 16 vCPUs (AMD EPYC).", "r²SCAN single point with density of states (48 atoms, 60 k-points, 480-point k-mesh for the density of states, spin-polarised): 2.3 min on 16 vCPUs (Intel Xeon).", "r²SCAN+SOC single point with density of states (48 atoms, 60 k-points, 480-point k-mesh for the density of states): 71 min on 16 vCPUs (AMD EPYC).", "Together these used 33 vCPU-hours."]}}